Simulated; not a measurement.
{"formula": "Ba5MgAu2", "space_group": "I4/mcm", "property": "magnetic ground state among collinear orders", "method": {"name": "r²SCAN", "program": "dft", "known_error": "On metals with no moment on V to Ni or in an f shell in our tests, it told rightly whether a magnet has a net moment or is an antiferromagnet in 4 of 7, gave moments to 7 of 18 that have no magnetic order, and made weak magnets' moments several times too large. Its competing phases and elements may have used any of our builds. Put on one zero, their energies agreed within 0.13 meV per atom in nine of ten, but about one magnetic run in fifty ended in another state."}, "notes": ["The moments are spins alone, and a site's is that within a sphere whose radius is about 0.4 of its atom's shortest bond.", "The values with spin–orbit coupling rest on a further run, with no atom moved and the spins started along c. All the others leave it out.", "The polarisation is averaged over about 0.1 eV.", "r²SCAN can give a metal moments that are too large, or that the real one lacks, and can choose the wrong order."], "caution": "Some of these results are doubtful; see the notes after them.", "structure": {"cell": {"a": 9.114, "c": 16.385}, "sites": [["Ba", "4c", 0, 0, 0], ["Ba", "16l", 0.1612, 0.6612, 0.1332], ["Mg", "4a", 0, 0, 0.25], ["Au", "8h", 0.364, 0.864, 0]], "relaxed_in": "r²SCAN", "starting_structure": "a calculated one from the Alexandria database"}, "values": {"magnetic_order": "ferromagnetic", "kind_of_order_is_decided_in_this_method": false, "net_moment_μB_per_formula_unit": 0.07, "magnetisation_T": 0.002, "site_moments_μB": {"Mg": -0.17}, "spin_polarisation_at_fermi_level_percent": 26, "with_spin_orbit": {"sizes_of_spin_moments_μB": {"Mg": 0.18}, "net_spin_moment_μB_per_formula_unit": 0.11}, "without_it_on_the_same_k_points": {"sizes_of_spin_moments_μB": {"Mg": 0.18}, "net_spin_moment_μB_per_formula_unit": 0.14}, "list_of_orders": [{"order": "parallel spins", "energy_meV_per_magnetic_atom": 0}, {"order": "parallel spins (0.2 μB on only half of the Mg)", "energy_meV_per_magnetic_atom": 3.4}, {"order": "no moments", "energy_meV_per_magnetic_atom": 38}]}, "ground_state": {"method": "r²SCAN", "program": "dft", "energy_above_hull_meV_per_atom": 20}, "notes_on_the_results": {"notes": ["A rougher run with slight opposed spins ended close enough in energy to parallel spins that those may not be the lowest, so the kind of order isn't decided.", "By their coarse meshes of k-points, the list's energies can be several meV off.", "This is the lowest state found from eight collinear starts. The list's distances and energies, per Mg, are from rougher runs with fewer k-points, on the structure relaxed from parallel spins. With the two compared states relaxed and with the full k-points, the best other state lies 36 meV per Mg higher. One rougher run, whose opposed spins are slight within the atomic spheres, ended 11.2 meV per Mg above parallel spins, and isn't counted among the other states. So parallel spins may lead by less or not at all."]}}